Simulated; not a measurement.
{"formula": "CuInTeS", "space_group": "Cc", "property": "phonon spectrum", "method": {"name": "harmonic phonons by finite displacements in r²SCAN+rVV10", "program": "The DFT code for the forces and phonopy 4.13 for the dynamical matrices, with our own scripts for the force constants, their interpolation and the sums", "known_error": "In our tests of r²SCAN on insulators without moments, the highest optical frequency at Γ, without any longitudinal shift, was typically 1.3% from the measured one (91 crystals) and the entropy at 298 K 1.2% (62), with nine in ten within about 6 and 4%, but one soft polar mode was 30% too low. Those tests had phonopy's usual interpolation, and not this one, which hasn't been tested against measurement. It's least sure for the softest sound waves, which it can make too stiff or too soft, and so for the displacements, above all in layers, chains or molecules."}, "notes": ["The force constants are from frozen waves at 6 distinct wavevectors, on a superlattice that is at least 11 Å across.", "The LO–TO splitting is from Born charges and ε∞ found by perturbation theory with r²SCAN.", "The optical frequencies at Γ are without the shift of the longitudinal modes.", "The sums over the modes are given whether or not the crystal survives to each temperature, and leave out anharmonicity and thermal expansion.", "An instability between the calculated wavevectors could be missed, as could a weak one to a uniform strain.", "The Debye temperature is that of a Debye spectrum with the same mean frequency, and can lie far from the usual one, which rests on the sound waves.", "Wavevectors q are in the reciprocal axes of the conventional cell. After ≡ comes the shortest equivalent one.", "The values leave out spin–orbit coupling.", "The remaining notes are on the crystal's structure and ground state.", "r²SCAN+rVV10 puts Cu's and Ag's filled d levels too high, so such a compound's gap is typically 0.6 to 1.1 eV too narrow, and can close."], "structure": {"cell": {"a": 8.259, "b": 8.261, "c": 7.165, "beta": 125.06}, "sites": [["Cu", "4a", 0, 0.0969, 0], ["In", "4a", 0.0433, 0.3608, 0.5004], ["Te", "4a", 0.379, 0.1437, 0.2488], ["S", "4a", 0.4136, 0.3882, 0.7514]], "relaxed_in": "r²SCAN+rVV10", "starting_structure": "a calculated one from the Open Quantum Materials Database"}, "values": {"has_imaginary_modes": false, "highest_frequency_cm-1": 316, "optical_frequencies_at_gamma_cm-1": [59, 60, 72, 72, 76, 84, 128, 131, 150, 152, 161, 162, 164, 170, 177, 264, 268, 279, 294, 295, 298], "highest_longitudinal_frequency_at_gamma_cm-1": 316, "frequencies_at_zone_boundary_cm-1": {"q = (1, 0, 0) ≡ (0, 1, 0)": [40, 41, 45, 47, 52, 56, 72, 77, 118, 120, 134, 137, 152, 154, 166, 171, 173, 178, 269, 274, 284, 289, 296, 298], "q = (1, 0, 1/2)": [41, 41, 46, 46, 53, 53, 77, 77, 119, 119, 135, 135, 153, 153, 168, 168, 175, 175, 274, 274, 284, 284, 298, 298], "q = (0, 0, 1/2)": [45, 45, 52, 52, 55, 55, 70, 70, 105, 105, 138, 138, 155, 155, 170, 170, 177, 177, 276, 276, 283, 283, 302, 302], "q = (1/2, 1/2, 1/2)": [45, 50, 56, 58, 63, 66, 76, 84, 107, 113, 127, 141, 152, 155, 161, 168, 173, 174, 274, 278, 285, 297, 300, 301], "q = (1/2, 1/2, 0)": [46, 53, 55, 60, 61, 64, 78, 83, 102, 114, 126, 142, 152, 152, 165, 167, 170, 178, 272, 274, 290, 294, 301, 303]}, "dispersion_cm-1": {"(ζ, 0, 0)": {"ζ = 0": [0, 0, 0, 59, 60, 72, 72, 77, 84, 128, 131, 150, 154, 161, 163, 164, 170, 177, 264, 270, 283, 294, 298, 315], "ζ = 1/4*": [22, 23, 50, 57, 62, 67, 69, 77, 83, 127, 131, 150, 154, 155, 164, 167, 171, 178, 267, 271, 285, 290, 300, 312], "ζ = 1/2*": [36, 38, 53, 55, 62, 68, 74, 78, 97, 123, 129, 141, 153, 154, 164, 169, 171, 177, 270, 273, 287, 289, 301, 305], "ζ = 3/4*": [41, 44, 50, 52, 57, 58, 71, 73, 120, 122, 127, 137, 152, 153, 165, 171, 172, 178, 270, 274, 285, 291, 298, 299], "ζ = 1": [40, 41, 45, 47, 52, 56, 72, 77, 118, 120, 134, 137, 152, 154, 166, 171, 173, 178, 269, 274, 284, 289, 296, 298]}, "(0, ζ, 0)": {"ζ = 0": [0, 0, 0, 59, 60, 72, 72, 76, 85, 128, 131, 152, 152, 161, 162, 165, 170, 181, 268, 273, 279, 295, 295, 307], "ζ = 1/4*": [18, 24, 39, 60, 63, 68, 69, 78, 84, 127, 131, 152, 153, 158, 162, 166, 170, 180, 270, 273, 280, 294, 296, 307], "ζ = 1/2*": [32, 44, 53, 58, 62, 69, 70, 79, 84, 126, 130, 150, 153, 154, 162, 169, 169, 178, 270, 275, 283, 294, 297, 304], "ζ = 3/4*": [40, 45, 47, 55, 57, 61, 66, 80, 103, 125, 132, 143, 152, 154, 165, 170, 172, 178, 269, 275, 284, 291, 297, 300], "ζ = 1": [40, 41, 45, 47, 52, 56, 72, 77, 118, 120, 134, 137, 152, 154, 166, 171, 173, 178, 269, 274, 284, 289, 296, 298]}, "(0, 0, ζ)": {"ζ = 0": [0, 0, 0, 59, 60, 72, 72, 79, 84, 128, 131, 150, 154, 161, 163, 164, 175, 177, 264, 269, 283, 294, 298, 310], "ζ = 1/8*": [16, 16, 27, 58, 59, 69, 70, 77, 83, 128, 133, 150, 154, 157, 164, 167, 175, 178, 265, 271, 282, 292, 299, 309], "ζ = 1/4*": [30, 30, 50, 56, 57, 64, 68, 75, 79, 128, 135, 144, 154, 154, 167, 169, 176, 178, 268, 274, 282, 290, 300, 307], "ζ = 3/8*": [41, 41, 52, 54, 57, 58, 70, 74, 85, 121, 137, 139, 155, 155, 169, 170, 176, 178, 272, 277, 280, 286, 300, 304], "ζ = 1/2": [45, 45, 52, 52, 55, 55, 70, 70, 105, 105, 138, 138, 155, 155, 170, 170, 177, 177, 276, 276, 283, 283, 302, 302]}}, "density_of_states": {"bin_width_cm-1": 20, "percent_of_modes": [0, 2, 16, 14, 3, 3, 9, 11, 17, 0, 0, 0, 0, 8, 12, 4]}, "mean_frequency_cm-1": 153, "mean_frequency_by_element_cm-1": {"Cu": 117, "In": 119, "Te": 117, "S": 259}, "debye_temperature_of_the_mean_frequency_K": 293, "widest_gap_cm-1": 83, "branch_groups": [{"branches": 18, "range_cm-1": [0, 181], "kinetic_energy_percent": {"Te": 33, "Cu": 31, "In": 31}}, {"branches": 6, "range_cm-1": [264, 316], "kinetic_energy_percent": {"S": 86}}], "zero_point_energy_meV_per_atom": 28.5, "vibrational_free_energy_meV_per_atom": {"50 K": 27, "100 K": 22, "200 K": -2, "298 K": -36, "600 K": -185, "1000 K": -441}, "vibrational_entropy_J_per_K_mol_atoms": {"50 K": 6.2, "100 K": 15.3, "200 K": 29.0, "298 K": 38.1, "600 K": 55.0, "1000 K": 67.6}, "isochoric_heat_capacity_J_per_K_mol_atoms": {"50 K": 9.6, "100 K": 16.8, "200 K": 22.1, "298 K": 23.5, "600 K": 24.6, "1000 K": 24.8}, "isochoric_specific_heat_at_298_K_J_per_g_K": 0.278, "mean_on_site_force_constant_N_per_m": {"Cu": 63, "In": 130, "Te": 126, "S": 137}, "rms_displacement_along_one_axis_at_298_K_Å": {"Cu": 0.132, "In": 0.113, "Te": 0.106, "S": 0.105}, "rms_displacement_along_one_axis_at_0_K_Å": {"Cu": 0.054, "In": 0.042, "Te": 0.039, "S": 0.051}, "rms_displacement_by_axis_at_298_K_Å": {"Cu": {"a": 0.134, "b": 0.135, "c": 0.126}, "In": {"a": 0.113, "b": 0.114, "c": 0.115}, "Te": {"a": 0.104, "b": 0.104, "c": 0.107}, "S": {"a": 0.104, "b": 0.105, "c": 0.105}}}, "ground_state": {"method": "r²SCAN+rVV10", "program": "dft", "energy_above_hull_meV_per_atom": 23, "magnetic_order": "none"}, "notes_on_the_results": {"notes": ["For the interpolation, each force constant, apart from the dipoles' part, which is summed by Ewald's method, is shared among its pair's periodic images, with weights that fall as the seventh power of their distance, and the shares are then adjusted to meet Born and Huang's conditions of rotational invariance and zero stress. That leaves the modes at the superlattice's own wavevectors as they were calculated.", "The zone's boundary is listed only where a wave doubles the cell. The softest mode there has 44% of its kinetic energy on In and 44% on Te.", "The dispersion's lines are in the reciprocal axes of the conventional cell, and run from Γ up to the wave that doubles the primitive cell. A point with * is interpolated, which is least sure for the lowest branches, and can make a real mode imaginary, or an imaginary one real. At ζ = 0 the longitudinal modes have their shift for that direction."]}, "run_times": {"this_property": ["r²SCAN+rVV10 single point, 111 runs: from 14 s (8 atoms, 256 k-points) to 45 s (16 atoms, 128 k-points) on 16 vCPUs (AMD EPYC), summing to 52 min.", "r²SCAN DFPT permittivity and Born charges with their ground state (8 atoms, 200 k-points, further k-points of its own for the field's response): 1.7 min on 16 vCPUs (AMD EPYC).", "phonopy, phonon spectrum and thermal properties from given force constants (8 atoms): 3 s on 4 vCPUs (AMD EPYC).", "phonopy, phonon spectrum and thermal properties from given force constants (8 atoms): 10 s on 1 vCPU (Intel Xeon).", "phonopy, phonon density of states from given force constants (8 atoms): 3 s on 1 vCPU (Intel Xeon).", "phonopy, phonon dispersion from given force constants (8 atoms): 1 s on 1 vCPU (Intel Xeon).", "Together these used 14 vCPU-hours."]}}